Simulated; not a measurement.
{"formula": "KSmSiSe4", "space_group": "P2_1", "property": "refractive index and optical absorption", "method": {"name": "r²SCAN+rVV10 by independent particles, moved to HSE06's gap, without excitons, local fields, phonons or spin–orbit coupling", "program": "our DFT code", "known_error": "We have no test with 4f electrons held in the core, and in our tests on 54 other crystals with direct gaps over 1.2 eV, it missed the refractive index measured below the gap by 3% on average."}, "notes": ["The 4f electrons of Sm are held in the core, so every transition from or to them is missing, and the real crystal can absorb light below these onsets.", "The onsets share the error of HSE06's gap. In our tests on six semiconductors with 4f electrons in the core, HSE06's gap was narrower than the measured one, mostly an edge of absorption, by 0.35 eV on average and by up to 0.6.", "Coordinates of k are in the reciprocal axes of the conventional cell.", "The remaining notes are on the crystal's structure and ground state.", "Sm is calculated as trivalent, with its 4f electrons held in the core, so their moment and levels are left out. Its PAW file is pslibrary's, regenerated with an added f projector that was set by agreement with VASP.", "Sm's empty 4f level may really lie below the conduction band, and narrow the gap.", "The gap in r²SCAN+rVV10 is usually too narrow, unless a real 4f level lies inside it."], "structure": {"cell": {"a": 6.698, "b": 6.936, "c": 8.829, "beta": 107.97}, "sites": [["K", "2a", 0.2399, 0, 0.4367], ["Sm", "2a", 0.2699, 0.01, 0.948], ["Si", "2a", 0.283, 0.4764, 0.1815], ["Se", "2a", 0.0824, 0.4261, 0.9258], ["Se", "2a", 0.0869, 0.4753, 0.3462], ["Se", "2a", 0.4712, 0.7386, 0.7686], ["Se", "2a", 0.4853, 0.7462, 0.2155]], "relaxed_in": "r²SCAN+rVV10", "starting_structure": "a guess, made by putting other elements into another crystal's structure, and relaxing or resizing it with learned potentials"}, "values": {"refractive_index_at_long_wavelengths": 2.33, "electronic_permittivity": 5.42, "refractive_index_at_589_nm": 2.45, "refractive_index_at_589_nm_by_polarisation": {"nearly perpendicular to the ab plane": 2.38, "along b": 2.46, "at 5° from a": 2.52}, "birefringence_at_long_wavelengths": 0.104, "birefringence_at_589_nm": 0.135, "abbe_number": 14, "onset_of_direct_absorption_at_1_per_μm_eV": 3.27, "onset_above_band_gap_eV": 0.27, "onset_of_direct_absorption_at_10_per_μm_eV": 3.75, "direct_absorption_at_589_nm_per_μm": 0, "efficiency_of_an_ideal_solar_cell_0.5_μm_thick_by_direct_absorption_percent": 2.3}, "ground_state": {"method": "r²SCAN+rVV10", "program": "our DFT code", "energy_above_hull_meV_per_atom": 0, "magnetic_order_without_4f_moments": "none"}, "notes_on_the_results": {"notes": ["Every transition is moved up by 0.53 eV, which makes the least direct gap 3.09 eV, as in HSE06. The band gap in HSE06 is 3.00 eV, and without phonons nothing is absorbed between the two.", "The transition across r²SCAN+rVV10's least direct gap, at the zone-boundary point k = (0.5, 0, −0.5), is forbidden or nearly so: its Kane energy 2|p|²/m is under 0.01 eV. The first transition at that point whose mean Kane energy is 1 eV or more lies 0.95 eV higher.", "Some polarisation reaches 1 per μm at 3.24 eV, and at 3.35 eV all of them do, a spread of 0.11 eV. The first polarisation lies along b and the last nearly perpendicular to the ab plane, 90° apart.", "Up to 10 eV, the mean ε₂, smoothed by 0.1 eV, has a peak of 9.1 at 7.0 eV.", "Sunlight (AM1.5G) offers 1.8 mA/cm² above the band gap of 3.00 eV, of which a film 500 nm thick on a mirror, with no reflection at its front, absorbs 0.9 by direct transitions. With only the radiative loss of a perfect absorber with that gap, a film's efficiency would be 2.3%."]}, "run_times": {"this_property": ["Our DFT code, HSE06 single point with band energies (14 atoms, 24 k-points, bands at 8 k-points): 5.5 min on 16 vCPUs (Intel Xeon).", "Our DFT code, r²SCAN+rVV10 single point with independent-particle optics (14 atoms, 48 k-points, 24-point k-mesh for the optics, 168 bands, k·p interpolation between the k-points): 2.8 min on 4 vCPUs (Intel Xeon).", "Our DFT code, r²SCAN+rVV10 single point with independent-particle optics (14 atoms, 48 k-points, 1 k-point for the optics, 40 empty bands): 1.9 min on 4 vCPUs (Intel Xeon).", "Together these used 1.8 vCPU-hours."]}}